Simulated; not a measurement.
{"formula": "MnPd14Zn", "space_group": "Amm2", "property": "Bader charges", "method": {"name": "r²SCAN, with Bader's analysis of the density", "program": "our DFT code", "known_error": "In our tests on over 100 crystals, our DFT code's and VASP's mean charges of an element differed by 0.01 e in the median, and by about 0.3 e at most, in perchlorates, where our DFT code's match a calculation with all the electrons."}, "notes": ["Sites are numbered by element in the order of the structure's list, and are given only where an element's atoms differ by 0.05 e or more.", "A Bader charge is not an oxidation state: in a salt it's usually smaller, and in an alloy it also counts how the atoms share the space.", "Our own script averages the atoms' charges, and gives any maximum of the density on a bond between two like atoms of a non-metal or metalloid to those atoms.", "Electrons between the atoms, as in an electride, count as an atom's unless the density has a maximum there.", "The remaining notes are on the crystal's structure and ground state.", "r²SCAN can give a metal moments that are too large, or that the real one lacks, and can choose the wrong order."], "values": {"mean_charges_e": {"Mn": 0.94, "Pd": -0.1, "Zn": 0.49}, "charges_of_unlike_sites_e": {"Pd1": -0.01, "Pd2": -0.03, "Pd3": -0.05, "Pd4": -0.09, "Pd5": -0.24, "Pd6": -0.02, "Pd7": -0.15}, "mean_basin_volumes_Å3": {"Mn": 10.8, "Pd": 15.4, "Zn": 11.5}}, "structure": {"cell": {"a": 9.013, "b": 5.563, "c": 9.478}, "sites": [["Mn", "2a", 0, 0, 0], ["Pd", "2b", 0.5, 0, 0.1604], ["Pd", "2b", 0.5, 0, 0.6602], ["Pd", "4c", 0.2476, 0, 0.3302], ["Pd", "4c", 0.2488, 0, 0.8303], ["Pd", "4d", 0, 0.25, 0.2527], ["Pd", "4e", 0.5, 0.2499, 0.4112], ["Pd", "8f", 0.242, 0.249, 0.5781], ["Zn", "2a", 0, 0, 0.501]], "relaxed_in": "r²SCAN", "starting_structure": "a calculated one from the Alexandria database"}, "ground_state": {"method": "r²SCAN", "program": "our DFT code", "energy_above_hull_meV_per_atom": 34, "magnetic_order": "ferromagnetic"}, "run_times": {"this_property": ["Our DFT code, r²SCAN single point with Bader charges (16 atoms, 960 k-points, spin-polarised): 3.8 min on 16 vCPUs (Intel Xeon)."]}}